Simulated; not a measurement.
{"material": "amorphous SiO₂/largely crystalline HfO₂ with an oxide layer of 75% Dy and 25% Ba", "family": "dipole layers between amorphous silica and largely crystalline hafnia", "design": {"dopant": "Dy", "codopant": "Ba", "share": 25}, "added_cations_1e14_per_cm2": {"Ba": 1.81, "Dy": 5.44}, "method": "Learned potentials made this structure. NEP89 quenched the two films, and PET-MAD relaxed them, and then, with every mass set to 25 u, melted the middle of the stack at 5000 K, held it at 3200 K for 4.5 ps, cooled it to 1400 K in 9 ps and then to 100 K, and relaxed it. r²SCAN in our DFT code at 500 eV (PAW, Γ point, dipole correction) then relaxed it for up to 12 steps, towards 0.12 eV/Å. Atoms tagged 0 stayed where the potentials put them, and those tagged 2 moved as one body. The undoped stacks' and crystalline oxides' values were calculated beforehand in our DFT code, with the same PAW files. A threshold shift is the vacuum step of a blank, which is the same stack with a layer of HfO₂, less this stack's. The learned potential is poor for open 4f shells, so it melted Y in place of Dy, and only the DFT relaxation tells the two apart. There Dy is trivalent, with its 4f electrons held in the core, so their levels are left out of the gap.", "check_against_measurements": "This method missed its check: for six elements, differences between mean shifts were 0.32 V off, where 0.25 was allowed and predicting no change gives 0.44. That supports a large change's direction, and not its size. The other quantities are unchecked. No measured shift was compared for Ba. Measured with Dy alone, in other stacks: about −0.25 V from a 1 nm cap, of which an unknown share reached the interface (Van Elshocht et al., Journal of Vacuum Science and Technology B 27, 209, 2009).", "limits": "There is no silicon channel, gate metal or fixed charge, and the layer was put at the interface by hand. The potentials have no explicit long-range electrostatics. PET-MAD's energies favour large dipoles more than r²SCAN's do, so it probably exaggerates differences between layers. The slab's free faces can set its gap. The melt's height is fixed by an assumed volume for each oxide, which the added thickness mostly repeats.", "note": "This is one small glass. Its step scatters from glass to glass by 0.6 to 1.2 V, depending on the layer, so only the mean of many is a prediction. A state's shares are as our DFT code divides it among the atoms, and another division would give other shares.", "caution": "Some of these results are doubtful; see the notes after them.", "zero_of_the_shifts": "The blank only adds HfO₂ to HfO₂, which should shift nothing, yet its vacuum step lies 0.26 ± 0.05 V from that of the stack with no layer, for an unknown cause. So the zero of these shifts is unsure by about that much, and those from the blank were mostly more negative than the measured ones.", "threshold_shift_of_all_cells_V": {"mean": -0.667, "standard_error": 0.075, "cells": 128, "mean_from_the_stack_with_no_layer": -0.402}, "r2SCAN": {"vacuum_step_hafnia_less_silica_eV": -0.197, "slab_gap_eV": 3.145, "highest_filled_state_shares": {"O": 0.9, "Si": 0.0, "Hf": 0.01, "Dy": 0.02, "Ba": 0.06}, "lowest_empty_state_shares": {"O": 0.59, "Si": 0.41, "Hf": 0.0, "Dy": 0.0, "Ba": 0.0}, "threshold_shift_V": -1.448, "largest_force_left_eV_per_angstrom": 0.144, "dopants": {"Ba": {"effective_coordination_number": 4.41, "oxygen_bond_angstrom": 2.621, "share_of_its_oxygens_on_Si": 0.25, "share_of_its_oxygens_on_Hf": 0.62}, "Dy": {"effective_coordination_number": 5.3, "oxygen_bond_angstrom": 2.249, "share_of_its_oxygens_on_Si": 0.31, "share_of_its_oxygens_on_Hf": 0.73}}, "Si_O_Si_bridges": 43, "oxygens_on_one_Si": 9, "O_O_bonds": 0}, "structure_from_the_learned_potentials": {"cell_angstrom": [10.5, 10.5, 29.0], "elements": "O Si Si O O Si Si O O Si O O Si O O O O O Si O O O O O O O O O Si O O Si O O O Si Si O O O Si O O O Si O O Si O O Si Si Si O Si O O O O Si O O Si Si Si O Si Si O O O O O O Hf O Hf Hf O O O O Hf Hf O Hf O O O O O O Hf Hf O O Hf Hf O O Hf O O Hf Hf O O O O Hf Hf O O Hf O O Hf O O O O O Hf O O Hf O Hf O Hf O O O O Hf O O O Hf O O O O Hf O O O Dy Dy O O O O Ba Dy O Dy Ba Dy O O O Dy", "tags": "0111010000010110100011110101010100000000111101111010001110010101110110011122112221212211122212112211221222211112112111221212121112222212112211211111111111111111111", "positions_angstrom": [[0.079, 10.281, 7.457], [10.336, 9.864, 10.965], [7.181, 5.682, 10.777], [0.974, 3.582, 9.591], [1.404, 2.57, 7.253], [6.284, 3.379, 8.752], [5.028, 10.358, 6.821], [2.867, 2.865, 5.143], [10.083, 4.404, 7.476], [9.795, 4.608, 5.865], [2.537, 8.238, 8.225], [9.784, 0.593, 9.969], [1.362, 2.436, 5.631], [10.208, 4.849, 14.206], [6.674, 9.52, 10.578], [9.0, 10.304, 5.298], [8.232, 5.274, 11.859], [5.268, 10.115, 8.4], [1.043, 3.939, 8.053], [8.203, 4.44, 5.514], [8.596, 9.124, 8.78], [4.753, 6.825, 14.986], [0.735, 2.41, 11.898], [8.249, 9.818, 16.091], [4.459, 1.349, 6.517], [0.423, 10.42, 12.34], [0.972, 0.906, 5.241], [4.677, 8.072, 9.928], [0.024, 10.211, 5.819], [3.114, 2.581, 10.752], [4.045, 9.175, 6.288], [4.563, 1.85, 10.85], [6.815, 3.069, 7.297], [0.403, 8.743, 5.298], [2.076, 5.134, 7.658], [9.358, 0.05, 8.509], [3.682, 5.298, 7.88], [0.218, 3.483, 5.104], [10.279, 6.094, 5.415], [7.656, 1.917, 5.178], [4.4, 6.626, 10.596], [1.214, 6.544, 9.926], [6.962, 4.549, 9.53], [4.316, 0.224, 10.684], [0.621, 7.326, 6.038], [4.065, 5.476, 9.439], [6.906, 7.426, 19.676], [5.183, 9.602, 9.919], [7.632, 7.04, 9.98], [2.228, 7.192, 5.827], [1.647, 6.337, 11.513], [4.264, 2.882, 5.989], [7.805, 0.562, 6.043], [8.265, 0.832, 7.588], [0.693, 1.369, 13.14], [5.35, 2.321, 9.402], [5.462, 2.24, 12.05], [6.435, 10.212, 6.038], [4.238, 3.925, 7.246], [8.29, 8.219, 15.672], [4.31, 6.599, 7.126], [0.788, 9.048, 9.936], [3.308, 7.849, 6.836], [1.697, 3.322, 11.017], [1.128, 7.814, 8.926], [9.058, 8.889, 11.338], [7.058, 3.302, 5.726], [7.951, 8.599, 10.164], [5.69, 6.009, 11.335], [5.545, 3.432, 5.109], [0.199, 7.421, 7.622], [10.002, 1.779, 14.173], [4.942, 6.056, 17.934], [0.699, 7.083, 12.527], [4.21, 3.678, 22.37], [0.328, 3.681, 23.844], [0.389, 8.934, 19.824], [8.63, 3.524, 14.591], [5.626, 5.433, 21.887], [3.096, 5.428, 22.082], [2.77, 0.177, 23.892], [3.197, 6.893, 11.627], [6.874, 1.927, 23.47], [0.923, 5.365, 19.841], [8.347, 5.429, 22.082], [6.875, 8.927, 23.47], [1.751, 3.626, 20.311], [1.722, 7.406, 19.471], [4.662, 1.731, 17.999], [8.019, 7.177, 23.894], [5.579, 3.681, 23.842], [5.623, 1.931, 21.885], [3.563, 3.664, 17.703], [1.625, 8.926, 23.472], [4.957, 4.037, 16.349], [9.733, 3.632, 20.179], [1.625, 5.427, 23.473], [4.212, 7.178, 22.371], [7.462, 2.242, 18.69], [2.505, 5.211, 18.466], [1.625, 1.927, 23.47], [0.329, 0.181, 23.844], [9.625, 7.256, 15.753], [9.462, 3.678, 22.37], [9.461, 7.18, 22.37], [0.328, 7.183, 23.846], [0.374, 1.932, 21.887], [4.421, 0.224, 20.25], [7.232, 7.419, 16.656], [8.866, 3.611, 18.346], [5.812, 5.64, 19.7], [3.097, 8.927, 22.082], [2.165, 3.688, 16.174], [5.935, 5.825, 15.974], [8.02, 0.177, 23.893], [4.93, 3.717, 19.86], [0.788, 1.933, 19.808], [10.125, 1.829, 18.113], [2.77, 7.175, 23.895], [3.096, 1.93, 22.081], [9.809, 7.116, 20.306], [8.346, 8.929, 22.082], [3.169, 7.123, 18.069], [2.771, 3.677, 23.896], [1.728, 0.001, 19.606], [9.46, 0.179, 22.369], [7.451, 5.033, 18.629], [3.193, 0.297, 18.229], [9.73, 0.216, 20.269], [4.21, 0.179, 22.369], [5.578, 0.182, 23.843], [0.376, 5.433, 21.888], [8.347, 1.929, 22.08], [5.578, 7.181, 23.846], [5.528, 8.89, 19.789], [0.375, 8.931, 21.886], [4.392, 7.12, 20.265], [6.774, 10.367, 19.335], [6.875, 5.427, 23.472], [5.625, 8.931, 21.887], [7.431, 5.121, 14.765], [2.264, 0.047, 16.558], [8.021, 3.677, 23.895], [5.78, 1.768, 19.655], [5.211, 10.375, 14.44], [10.239, 5.333, 18.168], [4.193, 8.948, 18.21], [1.022, 1.832, 16.131], [0.699, 5.497, 16.066], [2.001, 1.273, 14.049], [1.854, 4.743, 11.742], [2.2, 2.139, 18.248], [7.918, 8.279, 14.083], [4.536, 2.354, 14.383], [9.219, 6.563, 13.374], [9.711, 8.886, 18.26], [8.65, 6.965, 18.389], [3.226, 8.813, 14.513], [8.559, 0.232, 18.181], [2.16, 7.116, 16.431], [9.403, 3.535, 16.39], [7.254, 2.117, 14.538], [7.184, 0.021, 14.12]]}, "structure_after_r2SCAN": {"cell_angstrom": [10.5, 10.5, 29.0], "elements": "O Si Si O O Si Si O O Si O O Si O O O O O Si O O O O O O O O O Si O O Si O O O Si Si O O O Si O O O Si O O Si O O Si Si Si O Si O O O O Si O O Si Si Si O Si Si O O O O O O Hf O Hf Hf O O O O Hf Hf O Hf O O O O O O Hf Hf O O Hf Hf O O Hf O O Hf Hf O O O O Hf Hf O O Hf O O Hf O O O O O Hf O O Hf O Hf O Hf O O O O Hf O O O Hf O O O O Hf O O O Dy Dy O O O O Ba Dy O Dy Ba Dy O O O Dy", "tags": "0111010000010110100011110101010100000000111101111010001110010101110110011122112221212211122212112211221222211112112111221212121112222212112211211111111111111111111", "positions_angstrom": [[0.079, 10.281, 7.457], [10.372, 9.849, 10.927], [7.22, 5.675, 10.746], [0.862, 3.549, 9.586], [1.404, 2.57, 7.253], [6.319, 3.38, 8.757], [5.028, 10.358, 6.821], [2.867, 2.865, 5.143], [10.083, 4.404, 7.476], [9.795, 4.608, 5.865], [2.537, 8.238, 8.225], [9.844, 0.602, 9.95], [1.362, 2.436, 5.631], [10.518, 4.22, 14.164], [6.659, 9.5, 10.582], [9.0, 10.304, 5.298], [8.275, 5.083, 11.724], [5.268, 10.115, 8.4], [1.043, 3.939, 8.053], [8.203, 4.44, 5.514], [8.591, 9.141, 8.81], [5.074, 6.093, 14.938], [1.01, 2.233, 11.94], [8.578, 9.18, 16.067], [4.459, 1.349, 6.517], [0.696, 10.237, 12.216], [0.972, 0.906, 5.241], [4.642, 8.082, 9.941], [0.024, 10.211, 5.819], [3.083, 2.504, 10.319], [4.045, 9.175, 6.288], [4.517, 1.882, 10.769], [6.815, 3.069, 7.297], [0.403, 8.743, 5.298], [2.076, 5.134, 7.658], [9.358, 0.05, 8.509], [3.682, 5.298, 7.88], [0.218, 3.483, 5.104], [10.279, 6.094, 5.415], [7.656, 1.917, 5.178], [4.429, 6.617, 10.596], [1.288, 6.481, 9.9], [6.93, 4.635, 9.441], [4.352, 0.237, 10.713], [0.621, 7.326, 6.038], [4.078, 5.486, 9.432], [7.261, 6.708, 19.632], [5.175, 9.605, 9.926], [7.733, 7.058, 10.04], [2.228, 7.192, 5.827], [1.701, 6.195, 11.48], [4.264, 2.882, 5.989], [7.805, 0.562, 6.043], [8.265, 0.832, 7.588], [1.086, 1.082, 13.096], [5.488, 2.251, 9.41], [5.183, 2.481, 12.024], [6.435, 10.212, 6.038], [4.238, 3.925, 7.246], [8.568, 7.568, 15.71], [4.31, 6.599, 7.126], [0.708, 8.954, 9.889], [3.308, 7.849, 6.836], [1.749, 3.204, 10.91], [1.145, 7.751, 8.917], [9.016, 9.041, 11.403], [7.058, 3.302, 5.726], [7.964, 8.627, 10.207], [5.746, 6.053, 11.321], [5.545, 3.432, 5.109], [0.199, 7.421, 7.622], [10.446, 1.312, 14.221], [5.278, 5.323, 17.899], [0.691, 6.792, 12.521], [4.569, 2.958, 22.323], [0.687, 2.96, 23.797], [0.743, 8.221, 19.783], [8.995, 2.875, 14.602], [5.984, 4.712, 21.84], [3.455, 4.707, 22.035], [3.129, -0.544, 23.846], [3.222, 6.823, 11.647], [7.233, 1.207, 23.423], [1.28, 4.659, 19.812], [8.706, 4.708, 22.035], [7.234, 8.206, 23.423], [2.101, 2.908, 20.27], [2.081, 6.703, 19.464], [5.056, 1.016, 17.943], [8.378, 6.456, 23.847], [5.938, 2.96, 23.795], [5.982, 1.21, 21.838], [3.956, 2.982, 17.698], [1.984, 8.205, 23.425], [5.349, 3.326, 16.328], [10.093, 2.926, 20.151], [1.983, 4.706, 23.426], [4.57, 6.458, 22.324], [7.833, 1.544, 18.697], [2.878, 4.513, 18.473], [1.983, 1.207, 23.423], [0.688, -0.54, 23.796], [9.872, 6.57, 15.84], [9.821, 2.958, 22.323], [9.82, 6.459, 22.323], [0.687, 6.462, 23.799], [0.733, 1.211, 21.84], [4.769, -0.492, 20.192], [7.48, 6.793, 16.672], [9.219, 2.914, 18.339], [6.17, 4.936, 19.66], [3.456, 8.206, 22.035], [2.518, 3.061, 16.185], [6.264, 5.14, 15.954], [8.379, -0.544, 23.846], [5.279, 3.001, 19.801], [1.162, 1.217, 19.764], [10.506, 1.148, 18.062], [3.128, 6.454, 23.848], [3.455, 1.209, 22.034], [10.156, 6.399, 20.251], [8.705, 8.208, 22.035], [3.516, 6.419, 18.065], [3.129, 2.957, 23.849], [2.079, -0.728, 19.492], [9.819, -0.542, 22.322], [7.799, 4.331, 18.577], [3.579, -0.402, 18.156], [10.094, -0.49, 20.217], [4.569, -0.542, 22.322], [5.937, -0.538, 23.796], [0.734, 4.712, 21.841], [8.706, 1.209, 22.033], [5.937, 6.461, 23.799], [5.888, 8.178, 19.741], [0.734, 8.211, 21.839], [4.748, 6.412, 20.209], [7.127, 9.658, 19.278], [7.234, 4.706, 23.425], [5.984, 8.211, 21.84], [7.789, 4.487, 14.731], [2.725, -0.568, 16.426], [8.379, 2.956, 23.848], [6.138, 1.047, 19.615], [5.666, 9.7, 14.191], [10.601, 4.636, 18.137], [4.554, 8.237, 18.148], [1.433, 1.199, 16.109], [1.039, 4.833, 16.057], [2.419, 0.878, 13.926], [1.998, 4.61, 11.627], [2.596, 1.442, 18.211], [8.197, 7.601, 14.122], [4.956, 1.69, 14.352], [9.384, 5.889, 13.421], [10.066, 8.187, 18.223], [9.008, 6.262, 18.329], [3.687, 8.151, 14.511], [8.935, -0.454, 18.168], [2.486, 6.447, 16.436], [9.724, 2.882, 16.392], [7.669, 1.458, 14.262], [7.655, -0.673, 14.004]]}, "notes_on_the_results": {"known_limit": "Where our DFT code holds a lanthanide's 4f shell in the core, it uses pslibrary's PAW files with an added f projector. That projector was set by agreement with VASP, so a repeat in VASP isn't wholly independent. "}, "run_times": ["melt and quench of 2 cells with the learned potential PET-MAD, 64 runs (163 atoms): 2,041 to 4,757 s each on 4 vCPUs (AMD EPYC, Intel Xeon).", "r²SCAN relaxation in our DFT code, 128 runs (163 atoms): 119 to 1,450 s each on 16 vCPUs (AMD EPYC, Intel Xeon).", "HSE06 single point in our DFT code, 4 runs (163 atoms): 458 to 1,595 s each on 16 vCPUs (AMD EPYC, Intel Xeon)."]}